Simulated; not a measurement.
{"formula": "Y3Ru2", "space_group": "I4/mmm", "property": "relaxed structure and formation energy", "method": {"name": "r²SCAN+rVV10", "program": "dft", "known_error": "On layered crystals in our tests, it missed measured formation enthalpies by 0.08 eV per atom and volumes by 1.9% on average. Its competing phases and elements may have used any of our builds. Put on one zero, their energies agreed within 0.13 meV per atom in nine of ten, but about one magnetic run in fifty ended in another state."}, "notes": ["A learned potential took the relaxation's first steps, and DFT finished it. No distortion of lower symmetry was looked for, except any that an order of spins or orbitals brings, so the crystal may be unstable against one.", "The hull is built from a list of measured and predicted phases of these elements, in the same method. Most of those were relaxed by a learned potential and then loosely by DFT, which in a few left the potential's cell as it was.", "In our tests the cohesive energies of 22 transition metals missed by 0.4 eV per atom on average, and a compound carries its elements' errors in proportion.", "The states at the Fermi level are averaged over about 0.1 eV.", "A label such as Y1 counts that element's sites, in the structure's order."], "structure": {"cell": {"a": 3.411, "c": 19.299}, "sites": [["Y", "2a", 0, 0, 0], ["Y", "4e", 0, 0, 0.1714], ["Ru", "4e", 0, 0, 0.4085]], "relaxed_in": "r²SCAN+rVV10", "before_relaxation": {"source": "a guess, made by putting other elements into another crystal's structure, and relaxing or resizing it with learned potentials", "space_group": "I4/mmm", "cell": {"a": 3.413, "c": 19.546}, "sites": [["Y", "2a", 0, 0, 0], ["Y", "4e", 0, 0, 0.1705], ["Ru", "4e", 0, 0, 0.4099]]}}, "values": {"formation_energy_eV_per_atom": -0.315, "energy_above_hull_meV_per_atom": 0, "cohesive_energy_eV_per_atom": 5.6, "band_gap_eV": 0.0, "states_at_fermi_level_per_eV_per_atom": 0.44, "unenhanced_sommerfeld_coefficient_mJ_per_K2_per_mol_of_atoms": 1.04, "density_g_per_cm3": 6.93, "volume_Å3_per_atom": 22.46, "magnetic_order": "none", "dimensions_of_bonding": 2, "is_polar": false, "nearest_neighbours_Å": {"Y–Ru": 2.86}, "neighbours": {"Y1": "8 Ru at 2.99 Å and 6 Y (2 at 3.31 and 4 at 3.41 Å)", "Y2": "4 Ru at 2.86 Å and 5 Y (1 at 3.31 and 4 at 3.41 Å)", "Ru": "8 Y (4 at 2.86 and 4 at 2.99 Å)"}, "shortest_distances_of_other_pairs_Å": {"Ru–Ru": 3.41}, "lowest_mixture_of_other_formulas": [{"formula": "Y4Ru3", "space_group": "I-43m", "share_of_atoms": 0.778, "formation_energy_eV_per_atom": -0.311, "structure_is_by_analogy": true}, {"formula": "Y7Ru3", "space_group": "Pnma", "share_of_atoms": 0.222, "formation_energy_eV_per_atom": -0.304, "structure_is_by_analogy": true}], "energy_above_that_mixture_meV_per_atom": -5}, "notes_on_the_results": {"notes": ["The strongest bonds, judged by their lengths, form layers, and the shortest contact between those is Y–Y at 3.88 Å.", "The formation energy is relative to hcp Y (ferromagnetic in r²SCAN+rVV10, unlike the real metal; the moments lower that metal by about 40 meV per Y atom) and hcp Ru.", "Learned potentials relaxed some other structures of this formula and put them higher, and DFT didn't calculate them. The nearest is in space group P6_3/m, and is estimated to lie about 80 meV per atom higher.", "The relaxed crystal is itself among the listed phases, one built by analogy with a form of Ru₂Al₃.", "No lower state came from starting with parallel spins."]}, "run_times": {"relaxation_and_ground_state": ["The learned potential PET-MAD, first guess at the structure, which DFT may not use (5 atoms): 15 s on 4 vCPUs (AMD EPYC).", "r²SCAN+rVV10 single point, 5 runs (5 atoms): from 6 s (288 k-points, light settings) to 10 s (288 k-points, spin-polarised, light settings) on 4 vCPUs (AMD EPYC), summing to 43 s.", "r²SCAN+rVV10 relaxation (5 atoms, 324 k-points, 5 steps): 12 s on 4 vCPUs (AMD EPYC).", "r²SCAN+rVV10 relaxation (5 atoms, 800 k-points, 4 steps): 9 s on 16 vCPUs (AMD EPYC).", "r²SCAN+rVV10 single point with band energies (5 atoms, 400 k-points, bands at 198 k-points): 14 s on 4 vCPUs (AMD EPYC).", "Together these used 8.0 vCPU-minutes."]}}